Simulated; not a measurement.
{"title": "SiH₃CH₃(g) → SiH₂CH₃* + H*, at the two atoms of one dimer (bare Si and bare Si) on otherwise H-covered 3C-SiC(001)-2×1", "sort": "dissociative adsorption", "process": "epitaxy on 3C-SiC from the vapour, or its doping, pretreatment or contamination", "equation": "SiH₃CH₃(g) → SiH₂CH₃* + H*", "surface": "H-covered 3C-SiC(001)-2×1: rows of dimers, eight to a cell, on the face that ends in Si. Each dangling bond bears H, except at the reacting site. The site is the two atoms of one dimer (Si and Si), which are bare. What it costs to uncover a site isn't counted. In the equation, * marks a group on the surface.", "molecules": ["methylsilane"], "series": [{"series": "dissociative adsorption, as the crystal changes (reaction: SiH₃CH₃(g) → SiH₂CH₃* + H*; face: (001)-2×1; cover of the other sites: H; site: the two atoms of one dimer)", "what_changes": "the crystal", "here": "3C-SiC, at the two atoms of one dimer (bare Si and bare Si)"}, {"series": "dissociative adsorption, as the reaction changes (crystal: 3C-SiC; face: (001)-2×1; cover of the other sites: H; at the two atoms of one dimer (bare Si and bare Si))", "what_changes": "the reaction", "here": "SiH₃CH₃(g) → SiH₂CH₃* + H*"}], "method": {"slab": "The slab has 7 atomic layers, and was built at the bulk's r²SCAN+rVV10 lattice constants. Its lowest two layers are held, as is the underside's ending of H on dimers. The top's reconstruction and cover were chosen, and weren't tested against others. For this record DFT relaxed all but the 48 held atoms of the slab's 142 (Si₆₄C₄₈H₃₀), in a periodic cell of 12.31 by 12.31 Å at 90° (1.52 nm²) that is 25 Å high.", "dft": "Plane-wave PAW DFT in our DFT code, with a cutoff of 510 eV (around which the plane waves fade out), a 2×2 mesh of k-points shifted from Γ by 0.5 and 0.5 of a step, Gaussian smearing of 0.02 eV and a dipole correction. Each gas is one molecule in a box, at the same cutoff. Structures were converged on r²SCAN+rVV10's own forces, to 0.03 eV/Å unless a doubt says otherwise, by our optimiser, in which a learned potential only chooses the next point. Each energy is then a single point with a search for lower electronic states, magnetic ones included. The values in HSE06-D3(BJ), rev-vdW-DF2 and RPBE are such single points on r²SCAN+rVV10's structures, and not those methods' own minima or saddles. RPBE has no dispersion term, so can put a state that dispersion binds, as it does a large adsorbed molecule, far too high.", "search": "Paths were searched with the potential PET-MAD (PET-MAD-S 1.6, learned from r²SCAN without spin), with D3(BJ) added. From 2 choices of reacting atoms it relaxed 112 poses with the bonds half made, tried to climb from 21 of them to saddles, and drove the bonds from 10 other starts, and found 10 paths, repeats included. 4 of the lowest paths were then tried in DFT. The record gives one that runs downhill from the gas if there is one, and otherwise the lowest, preferring those without side reactions. Each saddle has a negative curvature in DFT, and was followed down on both sides. A lower path, or another reaction altogether, may exist. Any barrier between the gas and the path's start wasn't searched for in DFT.", "zero_point_terms": "They are harmonic, from the vibrations of 16 atoms at and around the reacting bonds, with all the others held. Each is for r²SCAN+rVV10's own states, and needn't suit a method whose value is between others.", "warnings": "The optimiser's points go through the program's interface for dynamics, which can warn of a trajectory's energy whenever the search jumps to an unrelated structure. A real change of electronic state at a given structure shows against its single point, and is then listed as a doubt."}, "known_errors": ["This sort of step missed our check against measurements. Against 3 measured activation energies of hydrides' and HCl's sticking on Si(001) and Ge(001), with zero-point terms added and the lowest of our mechanisms for each, r²SCAN+rVV10 was off by 0.33 eV on average (98% of their mean size), and too low in each. On the same structures the error was 0.26 eV (77%) in HSE06-D3(BJ), 0.21 eV (62%) in rev-vdW-DF2, 0.19 eV (57%) in RPBE. An apparent activation energy of sticking is only a rough measure of the saddle's energy from the gas.", "In 94 random steps of this kind, a second search with two to four times the tries found a path more than 0.1 eV lower, or one with no barrier, in 6, where barriers averaged 1.0 eV. Six slower ones hadn't ended, and neither search can find a mechanism that wasn't among its routes.", "On our structures, mostly of non-metals, VASP's single points repeated 133 of r²SCAN+rVV10's barriers to 0.008 eV on average (1% of their mean size), and 159 reaction energies to 0.012 eV (1%). A finer k-mesh moved such values by under 0.01 eV on average (under 1%), and by 0.17 eV at most.", "Energies are electronic ones, extrapolated to no smearing, with no zero-point, thermal or entropy terms and no spin–orbit coupling. They hold for this slab and coverage, and the slab's size wasn't varied for this case."], "reacting_bonds": {"site_and_mechanism": "SiH₂CH₃ goes to a surface Si atom and H to the other", "bonds_to_form": ["Si143–Si11", "H148–Si12"], "bonds_to_break": ["Si143–H148"]}, "outcome": "One saddle was found on the path.", "values": [{"quantity": "barrier", "definition": "The energy of the saddle less that of the path's start.", "eV": {"r²SCAN+rVV10": 0.19, "HSE06-D3(BJ)": 0.17, "rev-vdW-DF2": 0.2, "RPBE": 0.26}, "agreement": "The slab's 3 methods with dispersion span 0.03 eV, or 16% of r²SCAN+rVV10's value.", "zero_point_term_to_add_eV": {"r²SCAN+rVV10": -0.04}}, {"quantity": "saddle's energy from the gas", "definition": "The energy of the saddle less that of the reactants apart. It's negative where the saddle lies below the gas's level.", "eV": {"r²SCAN+rVV10": -0.51, "HSE06-D3(BJ)": -0.72, "rev-vdW-DF2": -0.41, "RPBE": 0.25}, "agreement": "The slab's 3 methods with dispersion agree on the sign, and span 0.31 eV, or 61% of r²SCAN+rVV10's value. RPBE, without dispersion, has the opposite sign to r²SCAN+rVV10.", "zero_point_term_to_add_eV": {"r²SCAN+rVV10": 0.02}}, {"quantity": "reverse barrier", "definition": "The energy of the saddle less that of the path's end.", "eV": {"r²SCAN+rVV10": 2.62, "HSE06-D3(BJ)": 2.69, "rev-vdW-DF2": 2.43, "RPBE": 2.45}, "agreement": "The slab's 3 methods with dispersion span 0.26 eV, or 10% of r²SCAN+rVV10's value.", "zero_point_term_to_add_eV": {"r²SCAN+rVV10": -0.08}}, {"quantity": "adsorption energy", "definition": "The energy of the path's start less that of the reactants apart. It's negative where the gas binds, before it reacts. Only places near the reacting sites were searched.", "eV": {"r²SCAN+rVV10": -0.7, "HSE06-D3(BJ)": -0.89, "rev-vdW-DF2": -0.61, "RPBE": -0.01}, "agreement": "The slab's 3 methods with dispersion agree on the sign, and span 0.28 eV, or 40% of r²SCAN+rVV10's value.", "zero_point_term_to_add_eV": {"r²SCAN+rVV10": 0.06}}, {"quantity": "reaction energy", "definition": "The energy of the path's end less that of the reactants apart. It's negative where the step releases energy. The product is the minimum in which this path ends, and may not be the lowest.", "eV": {"r²SCAN+rVV10": -3.13, "HSE06-D3(BJ)": -3.41, "rev-vdW-DF2": -2.84, "RPBE": -2.2}, "agreement": "The slab's 3 methods with dispersion agree on the sign, and span 0.57 eV, or 18% of r²SCAN+rVV10's value. RPBE, without dispersion, has the same sign as r²SCAN+rVV10.", "zero_point_term_to_add_eV": {"r²SCAN+rVV10": 0.1}}], "rate_constants": {"about": "log₁₀ of rates in s⁻¹ over one saddle at one site, by harmonic transition-state theory. Each takes its method's energies, and r²SCAN+rVV10's quantum vibrations of the atoms that the zero-point terms cover, with those under 50 cm⁻¹ raised to that. The spread is that of the methods with dispersion. It isn't the whole error, since tunnelling, other paths, anharmonic motion and the other atoms' entropy are left out. None is given where a barrier is too low for the theory, or from a molecule that the method binds by under 3kT. They haven't been checked against measurements, and aren't rates of growth or etching.", "tables": [{"of": "From the gas over the saddle. It's for a free site and an ideal gas at 1 Torr, and holds while adsorbed molecules mostly desorb again. None is given where they would mostly fill the site.", "rates": [{"celsius": 1100, "log10_per_second": {"r²SCAN+rVV10": 3.4, "HSE06-D3(BJ)": 4.2, "rev-vdW-DF2": 3.0, "RPBE": 0.6}, "spread_in_decades": 1.2}, {"celsius": 1350, "log10_per_second": {"r²SCAN+rVV10": 3.2, "HSE06-D3(BJ)": 3.9, "rev-vdW-DF2": 2.9, "RPBE": 0.9}, "spread_in_decades": 1.0}, {"celsius": 1600, "log10_per_second": {"r²SCAN+rVV10": 3.1, "HSE06-D3(BJ)": 3.7, "rev-vdW-DF2": 2.9, "RPBE": 1.1}, "spread_in_decades": 0.8}]}, {"of": "From the path's start over the saddle. The molecule can desorb instead, so this doesn't rank gases by how readily they react.", "rates": [{"celsius": 1100, "log10_per_second": {"r²SCAN+rVV10": 12.0, "HSE06-D3(BJ)": 12.1, "rev-vdW-DF2": 11.9, "RPBE": null}, "spread_in_decades": 0.2}, {"celsius": 1350, "log10_per_second": {"r²SCAN+rVV10": 12.1, "HSE06-D3(BJ)": 12.1, "rev-vdW-DF2": 12.0, "RPBE": null}, "spread_in_decades": 0.1}, {"celsius": 1600, "log10_per_second": {"r²SCAN+rVV10": 12.2, "HSE06-D3(BJ)": 12.2, "rev-vdW-DF2": 12.1, "RPBE": null}, "spread_in_decades": 0.1}]}, {"of": "Backwards from the path's end over the saddle.", "rates": [{"celsius": 1100, "log10_per_second": {"r²SCAN+rVV10": 4.2, "HSE06-D3(BJ)": 3.9, "rev-vdW-DF2": 4.8, "RPBE": 4.8}, "spread_in_decades": 0.9}, {"celsius": 1350, "log10_per_second": {"r²SCAN+rVV10": 5.6, "HSE06-D3(BJ)": 5.4, "rev-vdW-DF2": 6.2, "RPBE": 6.1}, "spread_in_decades": 0.8}, {"celsius": 1600, "log10_per_second": {"r²SCAN+rVV10": 6.7, "HSE06-D3(BJ)": 6.5, "rev-vdW-DF2": 7.2, "RPBE": 7.2}, "spread_in_decades": 0.7}]}]}, "notes": ["HSE06-D3(BJ)'s values are less sure, since the program warned of the surface before the step and the saddle (dispersion reference change)."], "states": {"about": "All of these are r²SCAN+rVV10's, unless a key names another method. An atom's number is its place in the cell, and a bonded neighbour is any atom within about 1.3 times the sum of the covalent radii, which at a saddle can be a mere contact. Energies count from the surface before the step, with any arriving gas far away. An imaginary wavenumber is from DFT's curvature along a direction that the optimiser's model gave, so its size is a lower limit. Stiff vibrations are the harmonic ones above 1300 cm⁻¹, of the atoms around the reacting bonds alone. Bader's charges are left out where their basins were doubtful, and on a slab with covalent bonds between like atoms, where their signs can mislead. Löwdin's are on another scale, and are too positive by the electrons that their orbitals miss, as their mean shows. A slab's gap and edges are those of the whole thin slab at its k-points, surface states and underside included, so they aren't the material's own. Those points omit Γ, so they can overstate even the slab's gap, and serve only to compare states. Where a molecule has no bound empty level, its LUMO is a state of its box. The dipole is the whole cell's, and is positive where its positive end is on top.", "in_order": [{"state": "the surface before the step", "is": "a minimum", "bonded_neighbours_Å": {"Si11": "C23 1.99, C27 1.99, Si12 2.37", "Si12": "C24 1.83, C28 1.83, Si11 2.37"}, "loewdin_charges_e": {"Si11": 0.19, "Si12": 0.81, "mean of all atoms": 0.04}, "gap_eV": {"r²SCAN+rVV10": 1.06, "HSE06-D3(BJ)": 1.6}, "band_edges_from_the_vacuum_eV": {"r²SCAN+rVV10": {"highest_filled": -4.86, "lowest_empty": -3.8}, "HSE06-D3(BJ)": {"highest_filled": -5.11, "lowest_empty": -3.51}}, "dipole_e_Å": 0.04}, {"state": "the arriving gas", "is": "a molecule of SiCH₆", "lengths_Å": {"Si143–H148": 1.48}, "stiff_vibrations_per_cm": [1457, 1458, 2216, 2217, 2221, 3039, 3117, 3118], "bonded_neighbours_Å": {"Si143": "H150 1.48, H149 1.48, H148 1.48, C144 1.87", "H148": "Si143 1.48"}, "loewdin_charges_e": {"Si143": 0.74, "H148": -0.1, "mean of all atoms": 0.04}, "homo_lumo_gap_eV": {"r²SCAN+rVV10": 8.06, "HSE06-D3(BJ)": 8.33}}, {"state": "the path's start", "is": "a minimum", "energy_eV": -0.7, "lengths_Å": {"Si143–Si11": 3.66, "H148–Si12": 1.75, "Si143–H148": 1.57}, "stiff_vibrations_per_cm": [1443, 1447, 1825, 2268, 2287, 3028, 3107, 3127], "bonded_neighbours_Å": {"Si11": "C27 1.98, C23 1.98, Si12 2.38", "Si12": "H148 1.75, C24 1.85, C28 1.85, Si11 2.38, Si143 2.90", "Si143": "H149 1.47, H150 1.47, H148 1.57, C144 1.86, Si12 2.90", "H148": "Si143 1.57, Si12 1.75"}, "loewdin_charges_e": {"Si11": 0.14, "Si12": 0.76, "Si143": 0.85, "H148": -0.1, "mean of all atoms": 0.04}, "gap_eV": {"r²SCAN+rVV10": 1.56, "HSE06-D3(BJ)": 2.05}, "dipole_e_Å": 0.6, "other_bonds_since_the_reactants": "Si12–Si143 formed"}, {"state": "the saddle", "is": "a saddle", "energy_eV": -0.51, "lengths_Å": {"Si143–Si11": 3.09, "H148–Si12": 1.57, "Si143–H148": 1.84}, "angles_deg": {"H148–Si143–Si11": 93, "Si143–H148–Si12": 94}, "imaginary_wavenumber_per_cm": 264, "stiff_vibrations_per_cm": [1444, 1447, 1833, 2231, 2264, 3014, 3094, 3113], "bonded_neighbours_Å": {"Si11": "C27 1.97, C23 1.97, Si12 2.58", "Si12": "H148 1.57, C24 1.85, C28 1.85, Si143 2.50, Si11 2.58", "Si143": "H149 1.48, H150 1.48, H148 1.84, C144 1.87, Si12 2.50", "H148": "Si12 1.57, Si143 1.84"}, "loewdin_charges_e": {"Si11": 0.23, "Si12": 0.66, "Si143": 0.8, "H148": -0.04, "mean of all atoms": 0.04}, "gap_eV": {"r²SCAN+rVV10": 1.68, "HSE06-D3(BJ)": 2.2}, "dipole_e_Å": 0.41}, {"state": "the path's end", "is": "a minimum", "energy_eV": -3.13, "lengths_Å": {"Si143–Si11": 2.38, "H148–Si12": 1.49, "Si143–H148": 3.96}, "stiff_vibrations_per_cm": [1449, 1455, 2199, 2203, 2208, 3017, 3101, 3103], "bonded_neighbours_Å": {"Si11": "C27 1.90, C23 1.90, Si143 2.38, Si12 2.39", "Si12": "H148 1.49, C24 1.88, C28 1.88, Si11 2.39", "Si143": "H149 1.49, H150 1.49, C144 1.88, Si11 2.38", "H148": "Si12 1.49"}, "loewdin_charges_e": {"Si11": 0.48, "Si12": 0.65, "Si143": 0.56, "H148": -0.09, "mean of all atoms": 0.04}, "gap_eV": {"r²SCAN+rVV10": 2.49, "HSE06-D3(BJ)": 3.04}, "dipole_e_Å": 0.21}]}, "structures": {"about": "Positions in Å of the reacting groups and the atoms that hold them, with the vacuum along +z. The slab is periodic in its plane, so two bonded atoms may be printed a cell apart. The minima and saddles are r²SCAN+rVV10's.", "the path's start": "Si11 6.33 6.16 13.99; Si12 8.69 6.16 13.61; C23 6.18 4.61 12.76; C24 9.22 4.60 12.76; C27 6.18 7.71 12.76; C28 9.22 7.71 12.76; Si143 9.00 6.15 16.49; C144 10.48 6.14 17.60; H145 10.15 6.13 18.64; H146 11.10 5.25 17.43; H147 11.10 7.02 17.44; H148 9.65 6.16 15.07; H149 8.19 4.92 16.56; H150 8.19 7.38 16.57", "the saddle": "Si11 6.27 6.16 13.99; Si12 8.84 6.16 13.68; C23 6.19 4.62 12.77; C24 9.20 4.60 12.75; C27 6.19 7.69 12.76; C28 9.20 7.72 12.75; Si143 8.48 6.15 16.16; C144 9.93 6.15 17.33; H145 9.55 6.14 18.35; H146 10.56 5.26 17.19; H147 10.56 7.03 17.20; H148 9.82 6.16 14.91; H149 7.72 4.89 16.32; H150 7.73 7.42 16.32", "the path's end": "Si11 6.50 6.16 13.84; Si12 8.89 6.16 13.78; C23 6.17 4.61 12.78; C24 9.21 4.61 12.75; C27 6.17 7.70 12.78; C28 9.21 7.70 12.75; Si143 5.80 6.17 16.11; C144 7.33 6.19 17.20; H145 7.04 6.20 18.25; H146 7.95 5.32 17.02; H147 7.93 7.08 17.00; H148 9.62 6.16 15.07; H149 4.99 4.96 16.43; H150 4.96 7.36 16.41"}, "run_times": ["relaxations with the learned potential PET-MAD and D3(BJ) (142 atoms): 204 s on 8 vCPUs (AMD EPYC).", "search for the step's paths with the learned potential PET-MAD and D3(BJ) (150 atoms): 1,500 s on 16 vCPUs (Intel Xeon).", "r²SCAN+rVV10 relaxation in our DFT code, with the learned potential PET-MAD choosing the steps, 4 runs (142 to 150 atoms): 133 to 296 s each on 16 vCPUs (AMD EPYC, Intel Xeon).", "r²SCAN+rVV10 single point in our DFT code, with a search for lower electronic states, 7 runs (142 to 150 atoms): 134 to 403 s each on 16 vCPUs (AMD EPYC, AMD EPYC 9755, Intel Xeon).", "r²SCAN+rVV10 relaxation of a molecule in our DFT code, with the learned potential PET-MAD choosing the steps (8 atoms): 19 s on 8 vCPUs (AMD EPYC).", "r²SCAN+rVV10 single point of a molecule in our DFT code, with a search for lower electronic states (8 atoms): 18 s on 8 vCPUs (AMD EPYC).", "r²SCAN+rVV10 search for saddles and their ends in our DFT code, with the learned potential PET-MAD choosing the steps (150 atoms): 1,307 s on 16 vCPUs (AMD EPYC).", "rev-vdW-DF2 single point of a molecule in our DFT code, with a search for lower electronic states (8 atoms): 14 s on 8 vCPUs (AMD EPYC).", "RPBE single point of a molecule in our DFT code, with a search for lower electronic states (8 atoms): 9 s on 8 vCPUs (AMD EPYC).", "HSE06-D3(BJ) single point of a molecule in our DFT code, with a search for lower electronic states (8 atoms): 14 s on 8 vCPUs (AMD EPYC).", "rev-vdW-DF2 single point in our DFT code, with a search for lower electronic states (142 atoms): 104 s on 16 vCPUs (AMD EPYC).", "RPBE single point in our DFT code, with a search for lower electronic states (142 atoms): 100 s on 16 vCPUs (AMD EPYC).", "HSE06-D3(BJ) single point in our DFT code, with a search for lower electronic states (142 atoms): 22 s on one H100.", "rev-vdW-DF2 single points on 3 structures in our DFT code, with a search for lower electronic states (150 atoms): 226 s on 16 vCPUs (AMD EPYC).", "RPBE single points on 3 structures in our DFT code, with a search for lower electronic states (150 atoms): 245 s on 16 vCPUs (AMD EPYC).", "HSE06-D3(BJ) single points on 3 structures in our DFT code, with a search for lower electronic states (150 atoms): 62 s on one H100.", "r²SCAN+rVV10 force constants by finite differences in our DFT code, 4 runs (142 to 150 atoms): 670 to 2,354 s each on 16 vCPUs (AMD EPYC, AMD EPYC 9755, Intel Xeon).", "r²SCAN+rVV10 force constants by finite differences in our DFT code (8 atoms): 98 s on 8 vCPUs (AMD EPYC)."]}